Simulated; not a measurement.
{"formula": "Ca5(BO3)3F", "space_group": "Cm", "property": "relaxed structure and ground state", "method": {"name": "rev-vdW-DF2", "program": "VASP 6.6.1", "in_general": "The crystal is relaxed with density functional theory in VASP, a plane-wave PAW code, using rev-vdW-DF2, a nonlocal van der Waals functional, with spin. DFT starts from a learned potential's guess (PET-MAD or PET-OMat) where that lies near the starting structure, and from the starting structure too where the guess goes far. A few collinear magnetic orders are tried wherever a moment survives, and the relaxation keeps the starting symmetry unless such an order lowers it. All this is at 0 K, for perfectly ordered crystals, without zero-point energy, spin–orbit coupling or a Hubbard U. VASP gives the energies, forces and stresses, and our own optimiser moves the atoms and the cell, with the stress corrected for the finite cutoff."}, "structure": {"cell": {"a": 8.131, "b": 16.08, "c": 3.528, "beta": 100.64}, "sites": [["Ca", "2a", 0, 0, 0], ["Ca", "4b", 0.1117, 0.3823, 0.2933], ["Ca", "4b", 0.2351, 0.1784, 0.6361], ["B", "2a", 0.3537, 0, 0.6758], ["B", "4b", 0.4192, 0.3039, 0.0497], ["O", "2a", 0.1812, 0, 0.5855], ["O", "4b", 0.0571, 0.145, 0.0606], ["O", "4b", 0.263, 0.3269, 0.8468], ["O", "4b", 0.4321, 0.2279, 0.238], ["O", "4b", 0.4409, 0.0745, 0.7219], ["F", "2a", 0.7944, 0, 0.3928]], "relaxed_in": "rev-vdW-DF2", "starting_structure": "a measured one from the Crystallography Open Database", "before_relaxation": {"space_group": "Cm", "cell": {"a": 8.129, "b": 16.051, "c": 3.539, "beta": 100.94}, "sites": [["Ca", "2a", 0, 0, 0], ["Ca", "4b", 0.1125, 0.3825, 0.2958], ["Ca", "4b", 0.2343, 0.1782, 0.6337], ["B", "2a", 0.3556, 0, 0.674], ["B", "4b", 0.42, 0.3043, 0.047], ["O", "2a", 0.1826, 0, 0.581], ["O", "4b", 0.0566, 0.1439, 0.055], ["O", "4b", 0.263, 0.3278, 0.843], ["O", "4b", 0.4359, 0.2293, 0.235], ["O", "4b", 0.444, 0.0737, 0.722], ["F", "2a", 0.7952, 0, 0.388]]}}, "values": {"volume_Å3_per_atom": 12.59, "density_g_per_cm3": 2.9, "formation_energy_eV_per_atom": -3.166, "band_gap_eV": 4.3, "least_direct_gap_eV": 4.3, "magnetic_order": "none"}, "measured": ["Measured at an unlisted temperature: a = 8.129 Å, b = 16.051 Å, c = 3.539 Å and β = 100.94° (Acta Crystallographica C 45, 1861, 1989; COD 2018872). The relaxed volume is the same. In the measured cell, the relaxed fractional coordinates put every atom within 0.04 Å of its measured place."], "notes_on_the_results": {"notes": ["Relaxed Ca₅(BO₃)₃F: space group Cm, 18 atoms in the primitive cell, 12.59 Å³ per atom, 2.90 g/cm³", "Neighbours: Ca1 has 4 O (1 at 2.26, 1 at 2.30 and 2 at 2.38 Å) and 2 F at 2.36 and 2.46 Å [CaO₄F₂ octahedron, angles 81 to 101°]. Ca2 has 5 O at 2.28 to 2.35 Å and 1 F at 2.39 Å [CaO₅F octahedron, angles 81 to 99°]. Ca3 has 8 O (6 at 2.33 to 2.54 and 2 at 2.90 to 3.01 Å). B1 and B2 have 3 O at 1.38 to 1.39 Å. O1 has 1 B at 1.38 Å and 4 Ca (1 at 2.26, 1 at 2.30 and 2 at 2.90 Å). O2, O3 and O5 have 1 B at 1.38 to 1.39 Å and 3 Ca at 2.29 to 2.50 Å. O4 has 1 B at 1.39 Å and 4 Ca (3 at 2.28 to 2.54 and 1 at 3.01 Å). F has 4 Ca (1 at 2.36, 2 at 2.39 and 1 at 2.46 Å). The shortest Ca–B distance is 2.76 Å and Ca–Ca 3.53 Å.", "Formation energy: −3.166 eV per atom, from fcc Ca (space group Fm-3m), α-rhombohedral B (space group R-3m), O₂ molecules and F₂ molecules.", "Magnetism: no moments survive from a start with parallel spins.", "Band gap (rev-vdW-DF2): 4.30 eV, direct, at Γ."]}, "run_times": {"this_calculation": ["VASP, rev-vdW-DF2 single point, 2 runs (18 atoms): 57 s (20 k-points, spin-polarised, light settings) and 1.7 min (84 k-points) on 32 vCPUs.", "The learned potential PET-OMat, finite-difference Hessian to precondition DFT's relaxation (18 atoms): 13 s on 4 vCPUs (AMD EPYC).", "VASP, rev-vdW-DF2 relaxation (18 atoms, 20 k-points, 3 steps): 2.0 min on 32 vCPUs (AMD EPYC).", "VASP, rev-vdW-DF2 single point with band energies (18 atoms, 48 k-points, bands at 109 k-points): 2.9 min on 32 vCPUs (AMD EPYC).", "Together these used 4.0 vCPU-hours."]}}